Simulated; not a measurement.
{"formula": "SrMg4Pd", "space_group": "Pmma", "property": "surface energy and work function", "of": {"face": "(0 0 1)", "termination": "Sr, with 2 Mg at 0.93 Å beneath it as cut"}, "method": {"name": "r²SCAN on a slab", "program": "dft", "known_error": "In our r²SCAN tests, work functions were 0.2 eV too low on average and up to 0.7 (37 faces of 16 crystals), and five elements' mean surface energies within 21% of measurement; compounds' are untested."}, "notes": ["The surface stress is rough: in our test on one face of a metal, it went from 0.8 to 1.9 N/m with the mesh and the thickness.", "The cut breaks 21.0 Sr–Mg (3.60 Å), 5.2 Mg–Mg (3.53 Å) and 5.2 Sr–Pd (3.16 Å) bonds per nm², for the two new faces together.", "The slab is bare and stoichiometric. A learned potential (PET-OMat) chose its cut and starting positions, from which r²SCAN relaxed it. A reconstruction may have been missed, and no other thickness was tried."], "structure": {"cell": {"a": 8.824, "b": 4.324, "c": 7.85}, "sites": [["Sr", "2e", 0.25, 0, 0.4075], ["Mg", "2a", 0, 0, 0], ["Mg", "2f", 0.25, 0.5, 0.0388], ["Mg", "4j", 0.0674, 0.5, 0.7117], ["Pd", "2e", 0.25, 0, 0.8104]], "relaxed_in": "r²SCAN", "starting_structure": "a calculated one from the Open Quantum Materials Database", "slab": {"atoms": 24, "thickness_A": 15.7, "surface_cell": {"a": 4.32, "b": 8.82, "gamma": 90.0}}}, "values": {"surface_energy_J_per_m2": 0.68, "work_function_eV": 2.72, "tensile_surface_stress_averaged_over_directions_N_per_m": 0.4, "outer_atoms_move_out_from_slab_middle_A": {"Sr": -0.08}}, "ground_state": {"method": "r²SCAN", "program": "dft", "energy_above_hull_meV_per_atom": 3, "magnetic_order": "none"}, "run_times": {"this_property": ["The learned potential PET-OMat, first guess at the structure, which DFT may not use (12 atoms): 12 s on 4 vCPUs (AMD EPYC).", "The learned potential PET-OMat, screening and relaxations of candidate slabs, 3 runs (at most 112 atoms): from 39 s (1 face) to 4.2 min (13 faces) on 16 vCPUs (AMD EPYC), summing to 5.7 min.", "r²SCAN relaxation in a fixed cell, 5 runs (cell with vacuum): from 28 s (24 atoms, 45 k-points, 4 steps) to 68 s (48 atoms, 18 k-points, 4 steps) on 16 vCPUs, summing to 3.9 min.", "r²SCAN single point, 10 runs: from 12 s (12 atoms, 728 k-points) to 2.6 min (48 atoms, 52 k-points, cell with vacuum) on 16 vCPUs, summing to 10 min.", "Together these used 5.2 vCPU-hours.", "These runs were for 5 cuts of its faces together."]}}